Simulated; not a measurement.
{"material": "amorphous Zr₀.₈Hf₀.₂O₂ on 4H-SiC", "family": "amorphous insulators on GaN and silicon carbide", "design": {"channel": "4H-SiC", "host": "Zr", "guest": "Hf", "share": 0.2, "nitrogen": 0}, "what": "one periodic stack of partly crystallised Zr₀.₈Hf₀.₂O₂ and 4H-SiC(0001), with two interfaces", "formula": "Hf6Zr24C120H24O72Si120", "method": "Quenched from the melt with the learned potential PET-MAD, and partly relaxed in r²SCAN with the channel's inner planes held. The barriers use this stack's line-up, HSE06 edges for the channel, and dielectric-dependent PBE0 edges for the vibrating glass. The channel is two mirrored halves, whose backs are capped with hydrogen and face each other across a gap.", "check_against_measurements": {"summary": "Barriers for holes were compared with 18 photoemission values from three groups, mostly of simple oxides on GaN. A change of insulator within one group's values was 0.63 eV off, against 1.03 eV for predicting no change, but among the metal oxides alone it was hardly better than predicting no change. Barriers for electrons failed the same check (1.6 eV off, no better than no change), and oxynitrides, the interface's own dipole and the other properties are unchecked.", "properties": {"barrier for holes": {"bar": "missed, with an error in a change of 0.63 eV, where 0.5 was allowed and predicting no change gives 1.03", "least_change_taken_as_resolved": "0.65 eV"}}, "failed": {"barrier for electrons": "an error in a change of 1.63 eV, against a bar of 0.50 and 1.60 for predicting no change"}}, "known_limit": "Against 12 measured cases on GaN and SiC, ten of this method's conduction edges were within about 0.8 eV, as often high as low. MgO's was about 3 eV too low, and that of an oxide of Al and Ti 1.5 eV too high. So a change in the barrier for electrons between insulators was no better than predicting none.", "caveats": ["By our own rule, a cell is partly crystallised if its cations' strongest Bragg peak is over half a perfect crystal's. Glassy ones have 0.15 to 0.4 of it, and some lie between.", "The hybrid's gaps of these glasses can miss those of real films by about 2 eV either way. Silica's is 9.9 eV against a measured 8.9 (Afanas'ev and Stesmans, 2000), and MgO's barriers on GaN are 2.3 eV for holes and 0.1 for electrons, against a measured 1.2 and 2.8 (Supardan and colleagues, 2019)."], "quench_ps": 13.8, "partly_crystallised": true, "strongest_bragg_peak_of_the_cations": 0.614, "barriers_ev": {"electrons": 0.233, "holes": 2.155}, "r2scan_gap_at_one_k_point_ev": 2.705, "largest_force_left_ev_angstrom": 0.099, "structure_from_learned_potential": {"lattice_angstrom": [[9.228, 5.328, 0.0], [-9.228, 5.328, 0.0], [0.0, 0.0, 43.766]], "sites_fractional": [["Si", 0.9971, 0.4997, 0.6261], ["Si", 0.1681, 0.8381, 0.6258], ["Si", 0.9984, 0.9983, 0.627], ["Si", 0.1638, 0.3327, 0.626], ["Si", 0.3309, 0.667, 0.6267], ["Si", 0.3348, 0.1677, 0.6278], ["Si", 0.4944, 0.4958, 0.627], ["Si", 0.6679, 0.8341, 0.6277], ["Si", 0.5042, 0.0028, 0.6251], ["Si", 0.6669, 0.3353, 0.6262], ["Si", 0.8366, 0.6672, 0.6275], ["Si", 0.8315, 0.1664, 0.6264], ["C", 0.1651, 0.6682, 0.6124], ["C", 0.3358, 0.0027, 0.6121], ["C", 0.1671, 0.1664, 0.6132], ["C", 0.3311, 0.5006, 0.612], ["C", 0.5, 0.8324, 0.6126], ["C", 0.4989, 0.3324, 0.6122], ["C", 0.6664, 0.6653, 0.6142], ["C", 0.8331, 1.0, 0.6122], ["C", 0.6678, 0.1694, 0.6114], ["C", 0.8331, 0.5013, 0.6118], ["C", 0.9997, 0.8333, 0.6118], ["C", 0.9982, 0.3335, 0.612], ["Si", 0.1663, 0.6669, 0.5689], ["Si", 0.3338, 0.0009, 0.5688], ["Si", 0.1669, 0.1666, 0.5693], ["Si", 0.3329, 0.5002, 0.5688], ["Si", 0.5, 0.8329, 0.569], ["Si", 0.4995, 0.3328, 0.5689], ["Si", 0.6668, 0.6665, 0.5696], ["Si", 0.8333, 0.9999, 0.569], ["Si", 0.6669, 0.1673, 0.5685], ["Si", 0.8333, 0.5005, 0.5687], ["Si", 0.9995, 0.833, 0.5688], ["Si", 0.9995, 0.3332, 0.5688], ["C", 0.1667, 0.5, 0.5544], ["C", 0.3333, 0.8333, 0.5544], ["C", 0.1667, 1.0, 0.5544], ["C", 0.3333, 0.3333, 0.5544], ["C", 0.5, 0.6667, 0.5544], ["C", 0.5, 0.1667, 0.5544], ["C", 0.6667, 0.5, 0.5544], ["C", 0.8333, 0.8333, 0.5544], ["C", 0.6667, 1.0, 0.5544], ["C", 0.8333, 0.3333, 0.5544], ["C", 0.0, 0.6667, 0.5544], ["C", 0.0, 0.1667, 0.5544], ["Si", 0.1667, 0.5, 0.5111], ["Si", 0.3333, 0.8333, 0.5111], ["Si", 0.1667, 1.0, 0.5111], ["Si", 0.3333, 0.3333, 0.5111], ["Si", 0.5, 0.6667, 0.5111], ["Si", 0.5, 0.1667, 0.5111], ["Si", 0.6667, 0.5, 0.5111], ["Si", 0.8333, 0.8333, 0.5111], ["Si", 0.6667, 1.0, 0.5111], ["Si", 0.8333, 0.3333, 0.5111], ["Si", 0.0, 0.6667, 0.5111], ["Si", 0.0, 0.1667, 0.5111], ["C", 0.1667, 0.6667, 0.4967], ["C", 0.3333, 0.0, 0.4967], ["C", 0.1667, 0.1667, 0.4967], ["C", 0.3333, 0.5, 0.4967], ["C", 0.5, 0.8333, 0.4967], ["C", 0.5, 0.3333, 0.4967], ["C", 0.6667, 0.6667, 0.4967], ["C", 0.8333, 0.0, 0.4967], ["C", 0.6667, 0.1667, 0.4967], ["C", 0.8333, 0.5, 0.4967], ["C", 0.0, 0.8333, 0.4967], ["C", 0.0, 0.3333, 0.4967], ["Si", 0.1667, 0.6667, 0.4535], ["Si", 0.3333, 0.0, 0.4535], ["Si", 0.1667, 0.1667, 0.4535], ["Si", 0.3333, 0.5, 0.4535], ["Si", 0.5, 0.8333, 0.4535], ["Si", 0.5, 0.3333, 0.4535], ["Si", 0.6667, 0.6667, 0.4535], ["Si", 0.8333, 0.0, 0.4535], ["Si", 0.6667, 0.1667, 0.4535], ["Si", 0.8333, 0.5, 0.4535], ["Si", 0.0, 0.8333, 0.4535], ["Si", 0.0, 0.3333, 0.4535], ["C", 1.0, 0.5, 0.4393], ["C", 0.1667, 0.8333, 0.4393], ["C", 0.0, 0.0, 0.4393], ["C", 0.1667, 0.3333, 0.4393], ["C", 0.3333, 0.6667, 0.4393], ["C", 0.3333, 0.1667, 0.4393], ["C", 0.5, 0.5, 0.4393], ["C", 0.6667, 0.8333, 0.4393], ["C", 0.5, 1.0, 0.4393], ["C", 0.6667, 0.3333, 0.4393], ["C", 0.8333, 0.6667, 0.4393], ["C", 0.8333, 0.1667, 0.4393], ["Si", 1.0, 0.5, 0.396], ["Si", 0.1667, 0.8333, 0.396], ["Si", 0.0, 0.0, 0.396], ["Si", 0.1667, 0.3333, 0.396], ["Si", 0.3333, 0.6667, 0.396], ["Si", 0.3333, 0.1667, 0.396], ["Si", 0.5, 0.5, 0.396], ["Si", 0.6667, 0.8333, 0.396], ["Si", 0.5, 1.0, 0.396], ["Si", 0.6667, 0.3333, 0.396], ["Si", 0.8333, 0.6667, 0.396], ["Si", 0.8333, 0.1667, 0.396], ["C", 0.1667, 0.6667, 0.3816], ["C", 0.3333, 0.0, 0.3816], ["C", 0.1667, 0.1667, 0.3816], ["C", 0.3333, 0.5, 0.3816], ["C", 0.5, 0.8333, 0.3816], ["C", 0.5, 0.3333, 0.3816], ["C", 0.6667, 0.6667, 0.3816], ["C", 0.8333, 0.0, 0.3816], ["C", 0.6667, 0.1667, 0.3816], ["C", 0.8333, 0.5, 0.3816], ["C", 0.0, 0.8333, 0.3816], ["C", 0.0, 0.3333, 0.3816], ["H", 0.1667, 0.6667, 0.3572], ["H", 0.3333, 0.0, 0.3572], ["H", 0.1667, 0.1667, 0.3572], ["H", 0.3333, 0.5, 0.3572], ["H", 0.5, 0.8333, 0.3572], ["H", 0.5, 0.3333, 0.3572], ["H", 0.6667, 0.6667, 0.3572], ["H", 0.8333, 0.0, 0.3572], ["H", 0.6667, 0.1667, 0.3572], ["H", 0.8333, 0.5, 0.3572], ["H", 0.0, 0.8333, 0.3572], ["H", 0.0, 0.3333, 0.3572], ["Si", 0.0049, 0.501, 0.0014], ["Si", 0.1638, 0.8346, 0.9997], ["Si", 0.9975, 0.0002, 0.0011], ["Si", 0.1655, 0.3337, 0.0006], ["Si", 0.3363, 0.6679, 0.9986], ["Si", 0.3348, 0.1705, 0.9968], ["Si", 0.4995, 0.5012, 0.9972], ["Si", 0.6682, 0.834, 0.0005], ["Si", 0.4989, 0.0023, 0.998], ["Si", 0.6704, 0.336, 0.9988], ["Si", 0.8357, 0.6643, 0.0003], ["Si", 0.832, 0.167, 0.001], ["C", 0.1706, 0.6701, 0.0138], ["C", 0.3326, 0.0026, 0.0127], ["C", 0.1683, 0.1673, 0.0134], ["C", 0.3353, 0.5015, 0.0137], ["C", 0.5003, 0.8357, 0.0132], ["C", 0.5012, 0.3356, 0.0121], ["C", 0.6669, 0.6647, 0.0133], ["C", 0.8321, 0.0008, 0.0151], ["C", 0.6642, 0.1672, 0.0139], ["C", 0.8361, 0.4995, 0.0147], ["C", 0.9986, 0.8328, 0.0149], ["C", 0.9995, 0.3328, 0.0152], ["Si", 0.1678, 0.6676, 0.0573], ["Si", 0.3334, 0.001, 0.0567], ["Si", 0.1676, 0.1668, 0.0571], ["Si", 0.3343, 0.5006, 0.0571], ["Si", 0.4997, 0.8339, 0.0569], ["Si", 0.4999, 0.3338, 0.0564], ["Si", 0.6663, 0.6657, 0.057], ["Si", 0.8329, 0.0, 0.0579], ["Si", 0.6657, 0.1666, 0.0572], ["Si", 0.8336, 0.4997, 0.0576], ["Si", 0.9997, 0.833, 0.0577], ["Si", 0.9998, 0.3331, 0.0579], ["C", 0.1667, 0.5, 0.0718], ["C", 0.3333, 0.8333, 0.0718], ["C", 0.1667, 1.0, 0.0718], ["C", 0.3333, 0.3333, 0.0718], ["C", 0.5, 0.6667, 0.0718], ["C", 0.5, 0.1667, 0.0718], ["C", 0.6667, 0.5, 0.0718], ["C", 0.8333, 0.8333, 0.0718], ["C", 0.6667, 1.0, 0.0718], ["C", 0.8333, 0.3333, 0.0718], ["C", 0.0, 0.6667, 0.0718], ["C", 0.0, 0.1667, 0.0718], ["Si", 0.1667, 0.5, 0.1151], ["Si", 0.3333, 0.8333, 0.1151], ["Si", 0.1667, 1.0, 0.1151], ["Si", 0.3333, 0.3333, 0.1151], ["Si", 0.5, 0.6667, 0.1151], ["Si", 0.5, 0.1667, 0.1151], ["Si", 0.6667, 0.5, 0.1151], ["Si", 0.8333, 0.8333, 0.1151], ["Si", 0.6667, 1.0, 0.1151], ["Si", 0.8333, 0.3333, 0.1151], ["Si", 0.0, 0.6667, 0.1151], ["Si", 0.0, 0.1667, 0.1151], ["C", 0.1667, 0.6667, 0.1295], ["C", 0.3333, 0.0, 0.1295], ["C", 0.1667, 0.1667, 0.1295], ["C", 0.3333, 0.5, 0.1295], ["C", 0.5, 0.8333, 0.1295], ["C", 0.5, 0.3333, 0.1295], ["C", 0.6667, 0.6667, 0.1295], ["C", 0.8333, 0.0, 0.1295], ["C", 0.6667, 0.1667, 0.1295], ["C", 0.8333, 0.5, 0.1295], ["C", 0.0, 0.8333, 0.1295], ["C", 0.0, 0.3333, 0.1295], ["Si", 0.1667, 0.6667, 0.1726], ["Si", 0.3333, 0.0, 0.1726], ["Si", 0.1667, 0.1667, 0.1726], ["Si", 0.3333, 0.5, 0.1726], ["Si", 0.5, 0.8333, 0.1726], ["Si", 0.5, 0.3333, 0.1726], ["Si", 0.6667, 0.6667, 0.1726], ["Si", 0.8333, 0.0, 0.1726], ["Si", 0.6667, 0.1667, 0.1726], ["Si", 0.8333, 0.5, 0.1726], ["Si", 0.0, 0.8333, 0.1726], ["Si", 0.0, 0.3333, 0.1726], ["C", 1.0, 0.5, 0.1868], ["C", 0.1667, 0.8333, 0.1868], ["C", 0.0, 0.0, 0.1868], ["C", 0.1667, 0.3333, 0.1868], ["C", 0.3333, 0.6667, 0.1868], ["C", 0.3333, 0.1667, 0.1868], ["C", 0.5, 0.5, 0.1868], ["C", 0.6667, 0.8333, 0.1868], ["C", 0.5, 1.0, 0.1868], ["C", 0.6667, 0.3333, 0.1868], ["C", 0.8333, 0.6667, 0.1868], ["C", 0.8333, 0.1667, 0.1868], ["Si", 1.0, 0.5, 0.2301], ["Si", 0.1667, 0.8333, 0.2301], ["Si", 0.0, 0.0, 0.2301], ["Si", 0.1667, 0.3333, 0.2301], ["Si", 0.3333, 0.6667, 0.2301], ["Si", 0.3333, 0.1667, 0.2301], ["Si", 0.5, 0.5, 0.2301], ["Si", 0.6667, 0.8333, 0.2301], ["Si", 0.5, 1.0, 0.2301], ["Si", 0.6667, 0.3333, 0.2301], ["Si", 0.8333, 0.6667, 0.2301], ["Si", 0.8333, 0.1667, 0.2301], ["C", 0.1667, 0.6667, 0.2445], ["C", 0.3333, 0.0, 0.2445], ["C", 0.1667, 0.1667, 0.2445], ["C", 0.3333, 0.5, 0.2445], ["C", 0.5, 0.8333, 0.2445], ["C", 0.5, 0.3333, 0.2445], ["C", 0.6667, 0.6667, 0.2445], ["C", 0.8333, 0.0, 0.2445], ["C", 0.6667, 0.1667, 0.2445], ["C", 0.8333, 0.5, 0.2445], ["C", 0.0, 0.8333, 0.2445], ["C", 0.0, 0.3333, 0.2445], ["H", 0.1667, 0.6667, 0.269], ["H", 0.3333, 0.0, 0.269], ["H", 0.1667, 0.1667, 0.269], ["H", 0.3333, 0.5, 0.269], ["H", 0.5, 0.8333, 0.269], ["H", 0.5, 0.3333, 0.269], ["H", 0.6667, 0.6667, 0.269], ["H", 0.8333, 0.0, 0.269], ["H", 0.6667, 0.1667, 0.269], ["H", 0.8333, 0.5, 0.269], ["H", 0.0, 0.8333, 0.269], ["H", 0.0, 0.3333, 0.269], ["O", 0.5168, 0.6387, 0.774], ["Zr", 0.1717, 0.494, 0.6897], ["Zr", 0.9526, 0.8442, 0.9333], ["O", 0.0975, 0.3607, 0.7721], ["Zr", 0.6928, 0.0013, 0.6933], ["Hf", 0.8986, 0.2983, 0.8754], ["O", 0.6652, 0.8247, 0.9634], ["Zr", 0.8766, 0.9937, 0.7586], ["O", 0.153, 0.84, 0.9621], ["O", 0.9941, 0.9705, 0.7278], ["O", 0.7705, 0.795, 0.9081], ["Zr", 0.3631, 0.9948, 0.694], ["O", 0.5768, 0.8921, 0.9099], ["O", 0.0276, 0.4625, 0.9071], ["O", 0.3733, 0.6197, 0.9001], ["O", 0.8169, 0.1576, 0.6635], ["O", 0.4561, 0.6728, 0.8443], ["O", 0.9035, 0.6447, 0.9047], ["O", 0.4962, 0.9301, 0.7165], ["O", 0.3423, 0.1658, 0.6663], ["Zr", 0.6961, 0.6398, 0.747], ["O", 0.1599, 0.3407, 0.9638], ["O", 0.2632, 0.3581, 0.9088], ["O", 0.9921, 0.4957, 0.6642], ["O", 0.4355, 0.1704, 0.7203], ["O", 0.1547, 0.3362, 0.6637], ["O", 0.1772, 0.8602, 0.6635], ["O", 0.583, 0.5299, 0.9021], ["O", 0.1854, 0.855, 0.7197], ["Hf", 0.8653, 0.484, 0.9336], ["O", 0.2829, 0.3842, 0.8138], ["O", 0.9821, 0.9885, 0.9644], ["Hf", 0.5679, 0.6977, 0.9282], ["O", 0.8108, 0.8306, 0.8451], ["O", 0.8483, 0.6555, 0.9625], ["O", 0.9947, 0.9821, 0.664], ["O", 0.1958, 0.001, 0.843], ["O", 0.2912, 0.6881, 0.7595], ["Zr", 0.6687, 0.1149, 0.8141], ["O", 0.8576, 0.6686, 0.6658], ["Zr", 0.3259, 0.4528, 0.8617], ["O", 0.0289, 0.0573, 0.7981], ["O", 0.6632, 0.4796, 0.775], ["O", 0.77, 0.3373, 0.8445], ["O", 0.291, 0.8404, 0.8959], ["O", 0.5157, 0.0086, 0.6628], ["O", 0.8227, 0.1645, 0.9639], ["O", 0.923, 0.6642, 0.8389], ["O", 0.4944, 0.0088, 0.9599], ["O", 0.6432, 0.5488, 0.8357], ["Zr", 0.7861, 0.4819, 0.8132], ["O", 0.3918, 0.3253, 0.7553], ["O", 0.8145, 0.7858, 0.783], ["Zr", 0.1956, 0.4879, 0.9327], ["O", 0.2984, 0.4498, 0.7186], ["O", 0.8417, 0.1297, 0.7268], ["Zr", 0.441, 0.8234, 0.8757], ["O", 0.1097, 0.8274, 0.7859], ["Zr", 0.1005, 0.6934, 0.7549], ["Zr", 0.0095, 0.8493, 0.6946], ["O", 0.8428, 0.1293, 0.9008], ["Hf", 0.5394, 0.2494, 0.7632], ["O", 0.3116, 0.6582, 0.6645], ["Hf", 0.7714, 0.6585, 0.8734], ["Zr", 0.0453, 0.2418, 0.813], ["O", 0.4957, 0.2109, 0.8117], ["Zr", 0.6376, 0.7277, 0.8166], ["O", 0.3396, 0.6591, 0.9606], ["O", 0.3955, 0.3122, 0.8675], ["Zr", 0.4117, 0.3465, 0.7007], ["O", 0.9557, 0.526, 0.7811], ["O", 0.6722, 0.8456, 0.6652], ["O", 0.7492, 0.3056, 0.9072], ["O", 0.6811, 0.8426, 0.7354], ["O", 0.6884, 0.3485, 0.9614], ["O", 0.7271, 0.3241, 0.7289], ["O", 0.8564, 0.1561, 0.8388], ["Zr", 0.3986, 0.1345, 0.8518], ["O", 0.6766, 0.3493, 0.6635], ["Zr", 0.3011, 0.9748, 0.9292], ["Zr", 0.8156, 0.4765, 0.6955], ["O", 0.4961, 0.505, 0.9585], ["Zr", 0.018, 0.8736, 0.8193], ["Zr", 0.3176, 0.4521, 0.7687], ["Zr", 0.5002, 0.8494, 0.7589], ["O", 0.0192, 0.5047, 0.9637], ["O", 0.0223, 0.4939, 0.7217], ["O", 0.5206, 0.0408, 0.7724], ["O", 0.3439, 0.1787, 0.9585], ["O", 0.8576, 0.1532, 0.7836], ["O", 0.4669, 0.4702, 0.6635], ["Hf", 0.4279, 0.3302, 0.9194], ["O", 0.5153, 0.0132, 0.85], ["O", 0.629, 0.9047, 0.7997], ["O", 0.7327, 0.2908, 0.7859], ["O", 0.8931, 0.6676, 0.7262], ["Zr", 0.8907, 0.3209, 0.7539], ["O", 0.617, 0.492, 0.7125], ["Zr", 0.6928, 0.1107, 0.9291], ["O", 0.4421, 0.1537, 0.9031], ["O", 0.1291, 0.9685, 0.9111], ["O", 0.1076, 0.3653, 0.8556]]}, "structure_after_r2scan": {"lattice_angstrom": [[9.228, 5.328, 0.0], [-9.228, 5.328, 0.0], [0.0, 0.0, 43.766]], "sites_fractional": [["Si", 0.9973, 0.4985, 0.626], ["Si", 0.1684, 0.8373, 0.6256], ["Si", 0.9983, 0.9973, 0.6269], ["Si", 0.1638, 0.3318, 0.6259], ["Si", 0.3307, 0.6656, 0.6266], ["Si", 0.3351, 0.167, 0.6277], ["Si", 0.4948, 0.4951, 0.6269], ["Si", 0.6678, 0.8334, 0.6275], ["Si", 0.5041, 0.0018, 0.625], ["Si", 0.6671, 0.3346, 0.6261], ["Si", 0.8366, 0.6662, 0.6274], ["Si", 0.8315, 0.1655, 0.6262], ["C", 0.1652, 0.6674, 0.6125], ["C", 0.3361, 0.0019, 0.6121], ["C", 0.1671, 0.1655, 0.6132], ["C", 0.3314, 0.4997, 0.6119], ["C", 0.4998, 0.8316, 0.6126], ["C", 0.4993, 0.332, 0.6122], ["C", 0.6665, 0.6646, 0.6142], ["C", 0.8333, 0.9993, 0.6121], ["C", 0.6676, 0.1686, 0.6114], ["C", 0.8333, 0.5004, 0.6118], ["C", 0.9998, 0.8326, 0.6118], ["C", 0.9983, 0.3325, 0.6119], ["Si", 0.1662, 0.6667, 0.5689], ["Si", 0.3339, 0.0008, 0.5687], ["Si", 0.1669, 0.1664, 0.5692], ["Si", 0.333, 0.5, 0.5688], ["Si", 0.4999, 0.8326, 0.569], ["Si", 0.4996, 0.3326, 0.5689], ["Si", 0.6668, 0.6662, 0.5696], ["Si", 0.8333, 0.9997, 0.569], ["Si", 0.6669, 0.1673, 0.5685], ["Si", 0.8334, 0.5003, 0.5687], ["Si", 0.9995, 0.8328, 0.5688], ["Si", 0.9994, 0.333, 0.5687], ["C", 0.1667, 0.5, 0.5544], ["C", 0.3333, 0.8333, 0.5544], ["C", 0.1667, 1.0, 0.5544], ["C", 0.3333, 0.3333, 0.5544], ["C", 0.5, 0.6667, 0.5544], ["C", 0.5, 0.1667, 0.5544], ["C", 0.6667, 0.5, 0.5544], ["C", 0.8333, 0.8333, 0.5544], ["C", 0.6667, 1.0, 0.5544], ["C", 0.8333, 0.3333, 0.5544], ["C", 0.0, 0.6667, 0.5544], ["C", 0.0, 0.1667, 0.5544], ["Si", 0.1667, 0.5, 0.5111], ["Si", 0.3333, 0.8333, 0.5111], ["Si", 0.1667, 1.0, 0.5111], ["Si", 0.3333, 0.3333, 0.5111], ["Si", 0.5, 0.6667, 0.5111], ["Si", 0.5, 0.1667, 0.5111], ["Si", 0.6667, 0.5, 0.5111], ["Si", 0.8333, 0.8333, 0.5111], ["Si", 0.6667, 1.0, 0.5111], ["Si", 0.8333, 0.3333, 0.5111], ["Si", 0.0, 0.6667, 0.5111], ["Si", 0.0, 0.1667, 0.5111], ["C", 0.1667, 0.6667, 0.4967], ["C", 0.3333, 0.0, 0.4967], ["C", 0.1667, 0.1667, 0.4967], ["C", 0.3333, 0.5, 0.4967], ["C", 0.5, 0.8333, 0.4967], ["C", 0.5, 0.3333, 0.4967], ["C", 0.6667, 0.6667, 0.4967], ["C", 0.8333, 0.0, 0.4967], ["C", 0.6667, 0.1667, 0.4967], ["C", 0.8333, 0.5, 0.4967], ["C", 0.0, 0.8333, 0.4967], ["C", 0.0, 0.3333, 0.4967], ["Si", 0.1667, 0.6667, 0.4535], ["Si", 0.3333, 0.0, 0.4535], ["Si", 0.1667, 0.1667, 0.4535], ["Si", 0.3333, 0.5, 0.4535], ["Si", 0.5, 0.8333, 0.4535], ["Si", 0.5, 0.3333, 0.4535], ["Si", 0.6667, 0.6667, 0.4535], ["Si", 0.8333, 0.0, 0.4535], ["Si", 0.6667, 0.1667, 0.4535], ["Si", 0.8333, 0.5, 0.4535], ["Si", 0.0, 0.8333, 0.4535], ["Si", 0.0, 0.3333, 0.4535], ["C", 1.0, 0.5, 0.4393], ["C", 0.1667, 0.8333, 0.4393], ["C", 0.0, 0.0, 0.4393], ["C", 0.1667, 0.3333, 0.4393], ["C", 0.3333, 0.6667, 0.4393], ["C", 0.3333, 0.1667, 0.4393], ["C", 0.5, 0.5, 0.4393], ["C", 0.6667, 0.8333, 0.4393], ["C", 0.5, 1.0, 0.4393], ["C", 0.6667, 0.3333, 0.4393], ["C", 0.8333, 0.6667, 0.4393], ["C", 0.8333, 0.1667, 0.4393], ["Si", 1.0, 0.5, 0.396], ["Si", 0.1667, 0.8333, 0.396], ["Si", 0.0, 0.0, 0.396], ["Si", 0.1667, 0.3333, 0.396], ["Si", 0.3333, 0.6667, 0.396], ["Si", 0.3333, 0.1667, 0.396], ["Si", 0.5, 0.5, 0.396], ["Si", 0.6667, 0.8333, 0.396], ["Si", 0.5, 1.0, 0.396], ["Si", 0.6667, 0.3333, 0.396], ["Si", 0.8333, 0.6667, 0.396], ["Si", 0.8333, 0.1667, 0.396], ["C", 0.1667, 0.6667, 0.3816], ["C", 0.3333, 0.0, 0.3816], ["C", 0.1667, 0.1667, 0.3816], ["C", 0.3333, 0.5, 0.3816], ["C", 0.5, 0.8333, 0.3816], ["C", 0.5, 0.3333, 0.3816], ["C", 0.6667, 0.6667, 0.3816], ["C", 0.8333, 0.0, 0.3816], ["C", 0.6667, 0.1667, 0.3816], ["C", 0.8333, 0.5, 0.3816], ["C", 0.0, 0.8333, 0.3816], ["C", 0.0, 0.3333, 0.3816], ["H", 0.1667, 0.6667, 0.3572], ["H", 0.3333, 0.0, 0.3572], ["H", 0.1667, 0.1667, 0.3572], ["H", 0.3333, 0.5, 0.3572], ["H", 0.5, 0.8333, 0.3572], ["H", 0.5, 0.3333, 0.3572], ["H", 0.6667, 0.6667, 0.3572], ["H", 0.8333, 0.0, 0.3572], ["H", 0.6667, 0.1667, 0.3572], ["H", 0.8333, 0.5, 0.3572], ["H", 0.0, 0.8333, 0.3572], ["H", 0.0, 0.3333, 0.3572], ["Si", 0.0039, 0.5002, 0.0015], ["Si", 0.1634, 0.8336, 0.9998], ["Si", 0.9968, 0.999, 0.0009], ["Si", 0.1649, 0.3326, 0.0008], ["Si", 0.3347, 0.6664, 0.9989], ["Si", 0.3343, 0.1693, 0.9972], ["Si", 0.4987, 0.5001, 0.9976], ["Si", 0.6673, 0.833, 0.0003], ["Si", 0.4993, 0.0012, 0.9981], ["Si", 0.6693, 0.3358, 0.999], ["Si", 0.8353, 0.6634, 0.0003], ["Si", 0.8321, 0.1665, 0.0012], ["C", 0.1695, 0.6692, 0.0139], ["C", 0.3328, 0.0015, 0.0126], ["C", 0.1674, 0.1662, 0.0134], ["C", 0.3344, 0.5004, 0.0139], ["C", 0.4999, 0.8345, 0.0132], ["C", 0.5004, 0.3348, 0.0123], ["C", 0.6667, 0.6644, 0.0132], ["C", 0.8317, 0.9999, 0.015], ["C", 0.6644, 0.1669, 0.0138], ["C", 0.8355, 0.499, 0.0148], ["C", 0.9984, 0.8323, 0.0149], ["C", 0.9993, 0.3323, 0.0152], ["Si", 0.1675, 0.6674, 0.0573], ["Si", 0.3334, 0.0006, 0.0567], ["Si", 0.1673, 0.1665, 0.057], ["Si", 0.3341, 0.5003, 0.0571], ["Si", 0.4997, 0.8337, 0.0569], ["Si", 0.4997, 0.3336, 0.0565], ["Si", 0.6663, 0.6657, 0.057], ["Si", 0.8328, 0.9998, 0.0577], ["Si", 0.6657, 0.1665, 0.0571], ["Si", 0.8335, 0.4996, 0.0577], ["Si", 0.9996, 0.8329, 0.0577], ["Si", 0.9996, 0.3329, 0.0579], ["C", 0.1667, 0.5, 0.0718], ["C", 0.3333, 0.8333, 0.0718], ["C", 0.1667, 1.0, 0.0718], ["C", 0.3333, 0.3333, 0.0718], ["C", 0.5, 0.6667, 0.0718], ["C", 0.5, 0.1667, 0.0718], ["C", 0.6667, 0.5, 0.0718], ["C", 0.8333, 0.8333, 0.0718], ["C", 0.6667, 1.0, 0.0718], ["C", 0.8333, 0.3333, 0.0718], ["C", 0.0, 0.6667, 0.0718], ["C", 0.0, 0.1667, 0.0718], ["Si", 0.1667, 0.5, 0.1151], ["Si", 0.3333, 0.8333, 0.1151], ["Si", 0.1667, 1.0, 0.1151], ["Si", 0.3333, 0.3333, 0.1151], ["Si", 0.5, 0.6667, 0.1151], ["Si", 0.5, 0.1667, 0.1151], ["Si", 0.6667, 0.5, 0.1151], ["Si", 0.8333, 0.8333, 0.1151], ["Si", 0.6667, 1.0, 0.1151], ["Si", 0.8333, 0.3333, 0.1151], ["Si", 0.0, 0.6667, 0.1151], ["Si", 0.0, 0.1667, 0.1151], ["C", 0.1667, 0.6667, 0.1295], ["C", 0.3333, 0.0, 0.1295], ["C", 0.1667, 0.1667, 0.1295], ["C", 0.3333, 0.5, 0.1295], ["C", 0.5, 0.8333, 0.1295], ["C", 0.5, 0.3333, 0.1295], ["C", 0.6667, 0.6667, 0.1295], ["C", 0.8333, 0.0, 0.1295], ["C", 0.6667, 0.1667, 0.1295], ["C", 0.8333, 0.5, 0.1295], ["C", 0.0, 0.8333, 0.1295], ["C", 0.0, 0.3333, 0.1295], ["Si", 0.1667, 0.6667, 0.1726], ["Si", 0.3333, 0.0, 0.1726], ["Si", 0.1667, 0.1667, 0.1726], ["Si", 0.3333, 0.5, 0.1726], ["Si", 0.5, 0.8333, 0.1726], ["Si", 0.5, 0.3333, 0.1726], ["Si", 0.6667, 0.6667, 0.1726], ["Si", 0.8333, 0.0, 0.1726], ["Si", 0.6667, 0.1667, 0.1726], ["Si", 0.8333, 0.5, 0.1726], ["Si", 0.0, 0.8333, 0.1726], ["Si", 0.0, 0.3333, 0.1726], ["C", 1.0, 0.5, 0.1868], ["C", 0.1667, 0.8333, 0.1868], ["C", 0.0, 0.0, 0.1868], ["C", 0.1667, 0.3333, 0.1868], ["C", 0.3333, 0.6667, 0.1868], ["C", 0.3333, 0.1667, 0.1868], ["C", 0.5, 0.5, 0.1868], ["C", 0.6667, 0.8333, 0.1868], ["C", 0.5, 1.0, 0.1868], ["C", 0.6667, 0.3333, 0.1868], ["C", 0.8333, 0.6667, 0.1868], ["C", 0.8333, 0.1667, 0.1868], ["Si", 1.0, 0.5, 0.2301], ["Si", 0.1667, 0.8333, 0.2301], ["Si", 0.0, 0.0, 0.2301], ["Si", 0.1667, 0.3333, 0.2301], ["Si", 0.3333, 0.6667, 0.2301], ["Si", 0.3333, 0.1667, 0.2301], ["Si", 0.5, 0.5, 0.2301], ["Si", 0.6667, 0.8333, 0.2301], ["Si", 0.5, 1.0, 0.2301], ["Si", 0.6667, 0.3333, 0.2301], ["Si", 0.8333, 0.6667, 0.2301], ["Si", 0.8333, 0.1667, 0.2301], ["C", 0.1667, 0.6667, 0.2445], ["C", 0.3333, 0.0, 0.2445], ["C", 0.1667, 0.1667, 0.2445], ["C", 0.3333, 0.5, 0.2445], ["C", 0.5, 0.8333, 0.2445], ["C", 0.5, 0.3333, 0.2445], ["C", 0.6667, 0.6667, 0.2445], ["C", 0.8333, 0.0, 0.2445], ["C", 0.6667, 0.1667, 0.2445], ["C", 0.8333, 0.5, 0.2445], ["C", 0.0, 0.8333, 0.2445], ["C", 0.0, 0.3333, 0.2445], ["H", 0.1667, 0.6667, 0.269], ["H", 0.3333, 0.0, 0.269], ["H", 0.1667, 0.1667, 0.269], ["H", 0.3333, 0.5, 0.269], ["H", 0.5, 0.8333, 0.269], ["H", 0.5, 0.3333, 0.269], ["H", 0.6667, 0.6667, 0.269], ["H", 0.8333, 0.0, 0.269], ["H", 0.6667, 0.1667, 0.269], ["H", 0.8333, 0.5, 0.269], ["H", 0.0, 0.8333, 0.269], ["H", 0.0, 0.3333, 0.269], ["O", 0.5183, 0.6349, 0.7736], ["Zr", 0.1728, 0.4912, 0.6897], ["Zr", 0.9565, 0.8413, 0.9337], ["O", 0.097, 0.3527, 0.7712], ["Zr", 0.6946, 0.001, 0.6927], ["Hf", 0.8983, 0.2922, 0.8759], ["O", 0.6636, 0.8251, 0.963], ["Zr", 0.8823, 0.9934, 0.7578], ["O", 0.1529, 0.8389, 0.9621], ["O", 0.0011, 0.9694, 0.7277], ["O", 0.7724, 0.7904, 0.9081], ["Zr", 0.365, 0.9923, 0.6942], ["O", 0.5783, 0.8853, 0.9089], ["O", 0.0251, 0.456, 0.9074], ["O", 0.3733, 0.6163, 0.9003], ["O", 0.818, 0.1568, 0.6633], ["O", 0.4582, 0.6676, 0.8446], ["O", 0.9027, 0.638, 0.9047], ["O", 0.4977, 0.9274, 0.7164], ["O", 0.3432, 0.164, 0.6662], ["Zr", 0.6991, 0.6384, 0.7468], ["O", 0.1605, 0.3387, 0.9639], ["O", 0.2656, 0.357, 0.9091], ["O", 0.9926, 0.4931, 0.6641], ["O", 0.4386, 0.169, 0.7201], ["O", 0.1547, 0.335, 0.6635], ["O", 0.178, 0.8596, 0.6633], ["O", 0.5825, 0.5251, 0.9019], ["O", 0.1863, 0.8503, 0.7193], ["Hf", 0.8621, 0.477, 0.934], ["O", 0.2803, 0.3836, 0.8138], ["O", 0.9814, 0.9851, 0.9641], ["Hf", 0.57, 0.6943, 0.9281], ["O", 0.8103, 0.8259, 0.8451], ["O", 0.8485, 0.6537, 0.9625], ["O", 0.994, 0.9801, 0.664], ["O", 0.199, 0.9943, 0.8421], ["O", 0.2929, 0.6866, 0.7594], ["Zr", 0.6653, 0.1089, 0.8139], ["O", 0.8577, 0.6661, 0.6656], ["Zr", 0.324, 0.448, 0.8621], ["O", 0.0302, 0.0556, 0.7981], ["O", 0.6673, 0.479, 0.775], ["O", 0.7738, 0.3411, 0.8457], ["O", 0.2946, 0.8372, 0.8971], ["O", 0.5159, 0.007, 0.6628], ["O", 0.8259, 0.1648, 0.964], ["O", 0.926, 0.663, 0.8388], ["O", 0.4963, 0.0066, 0.9598], ["O", 0.6454, 0.5456, 0.8356], ["Zr", 0.7892, 0.4797, 0.8135], ["O", 0.3937, 0.3212, 0.7561], ["O", 0.8159, 0.7861, 0.7828], ["Zr", 0.195, 0.4859, 0.9334], ["O", 0.2993, 0.4446, 0.7185], ["O", 0.8447, 0.1275, 0.7264], ["Zr", 0.4394, 0.8175, 0.8755], ["O", 0.1077, 0.8231, 0.7853], ["Zr", 0.1013, 0.6897, 0.7545], ["Zr", 0.011, 0.8472, 0.6939], ["O", 0.8471, 0.1219, 0.9005], ["Hf", 0.5424, 0.2483, 0.7631], ["O", 0.3116, 0.655, 0.6644], ["Hf", 0.7724, 0.654, 0.8736], ["Zr", 0.044, 0.2391, 0.813], ["O", 0.4985, 0.2057, 0.8118], ["Zr", 0.6378, 0.7228, 0.8164], ["O", 0.3356, 0.6567, 0.9609], ["O", 0.3922, 0.307, 0.8669], ["Zr", 0.4143, 0.3448, 0.7002], ["O", 0.959, 0.522, 0.7811], ["O", 0.6722, 0.8444, 0.665], ["O", 0.7472, 0.293, 0.9083], ["O", 0.6847, 0.8414, 0.7356], ["O", 0.6848, 0.3503, 0.9616], ["O", 0.7287, 0.3221, 0.729], ["O", 0.8535, 0.1541, 0.8384], ["Zr", 0.3997, 0.1316, 0.852], ["O", 0.6767, 0.3478, 0.6636], ["Zr", 0.3045, 0.9741, 0.9299], ["Zr", 0.8173, 0.4736, 0.6952], ["O", 0.4956, 0.5034, 0.9586], ["Zr", 0.0186, 0.871, 0.819], ["Zr", 0.3177, 0.4473, 0.7685], ["Zr", 0.5026, 0.846, 0.7588], ["O", 0.0171, 0.5023, 0.9638], ["O", 0.0216, 0.49, 0.7217], ["O", 0.5261, 0.0404, 0.7716], ["O", 0.3435, 0.1762, 0.9588], ["O", 0.8552, 0.1466, 0.7833], ["O", 0.4683, 0.4699, 0.6635], ["Hf", 0.4278, 0.3273, 0.9203], ["O", 0.5158, 0.0104, 0.8505], ["O", 0.6208, 0.897, 0.8008], ["O", 0.7352, 0.2891, 0.7864], ["O", 0.895, 0.6657, 0.726], ["Zr", 0.891, 0.3172, 0.7541], ["O", 0.6191, 0.4895, 0.7127], ["Zr", 0.6967, 0.0988, 0.9292], ["O", 0.4412, 0.1522, 0.9033], ["O", 0.1322, 0.9657, 0.9111], ["O", 0.1057, 0.3598, 0.8559]]}, "definitions": "The barrier for holes is the channel's valence edge less the insulator's, and that for electrons is the insulator's conduction edge less the channel's. By our own rule, the glass's valence edge passes over one filled level for every 20 anions, which in oxides usually puts it 0.2 to 0.7 eV under the highest, and with nitrogen can put it further. Its conduction edge passes over up to as many empty levels that are spread over fewer than ten atoms.", "run_times": ["r²SCAN and HSE06 on the channel's crystal (8 atoms): 8 s on 16 vCPUs (Intel Xeon).", "melt, quench and vibrations of the glass with PET-MAD, 6 runs (105 atoms): 776 to 2,480 s each on 4 vCPUs (AMD EPYC, Intel Xeon).", "r²SCAN relaxation of the glass in the DFT code, 6 runs (105 atoms): 126 to 591 s each on 16 vCPUs (AMD EPYC, Intel Xeon).", "levels of the glass in the DFT code, once with HSE06 and twice with dielectric-dependent PBE0, 6 runs (105 atoms): 230 to 538 s each on 16 vCPUs (AMD EPYC, Intel Xeon).", "melt and quench of the insulator on the channel with PET-MAD, 10 runs (270 atoms): 775 to 1,828 s each on 16 vCPUs (AMD EPYC, Intel Xeon).", "r²SCAN relaxation of the stack in the DFT code, 10 runs (366 atoms): 192 to 492 s each on 16 vCPUs (AMD EPYC, Intel Xeon)."]}